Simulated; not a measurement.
{"material": "Ta₂Ni on GaAs(001)", "family": "metallic compounds on III–V and II–VI semiconductors", "design": {"semiconductor": "GaAs", "face": "(001)", "contact": "Ta2Ni"}, "name": "Ta₂Ni on GaAs(001)", "semiconductor": "GaAs", "semiconductor_face": "(001)", "contact": "Ta2Ni", "contact_structure": "relaxed from COD 1524530", "contact_space_group": "I4/mcm", "spin": "none, so any magnetic order is left out", "terminating_element": null, "segregated_element": null, "method": "Periodic cells of alternating semiconductor and contact, each with two interfaces and its own orientation of the contact, which takes the strain. The learned potential PET-MAD chose each cell's endings and arrangement. Our DFT code then relaxed all but the semiconductor's middle in r²SCAN (PAW, 480 eV). A barrier joins r²SCAN's Fermi level to the bulk's HSE06 band edges through the electrostatic potential in that middle, with spin–orbit coupling in the valence edge. It and the interface energy are means of the cell's two interfaces. The interface energy is against the bulk semiconductor and the strained contact, whose strain energy is the learned potential's, at the chemical potentials given, and against the pure element for any added atoms. A relaxation has settled once its forces are under 0.12 eV/Å and the next step promises under 0.03 eV, or once they are under 0.35 eV/Å and two steps have gained under 0.03 eV.", "check_against_measurements": {"summary": "This method failed its comparison with measurements on such contacts. Against 47 published barriers of cleanly laid contacts on III–V crystals, nearly all pure metals and two on an antimony-covered face, it was 0.30 eV off (root mean square), and 0.19 eV too low on average. The difference between two contacts on one crystal was 0.22 eV off, which is worse than the 0.17 eV of predicting none, though the difference between two semiconductors under one metal did beat that. These compounds, the ordered alloys and interface energies are unchecked. So these values are this method's, and aren't known to be a real contact's.", "properties": {}}, "notes": ["arsenic's chemical potential is against its layers as r²SCAN relaxed them, which lie much further apart than in grey arsenic", "every interface is clean and at 0 K; the search lets the outer 3 to 4 Å of each crystal mix, which for a reactive metal can take up most or all of the contact, as that may be only 11 Å thick", "the search is short and can miss the lowest arrangement, and the barriers have no image lowering or band bending", "the k-mesh is shifted to leave out the zone's centre, so states at a band's very edge aren't sampled; a negative barrier means that the Fermi level lies in the band, and its size is rough", "VASP supplied the band edges' small steps from the k-mesh to the true extrema, and the spin–orbit shift"], "caution": "Some of these results are doubtful; see the notes after them.", "electron_barrier_eV": 0.65, "hole_barrier_eV": 0.57, "hse06_band_gap_eV": 1.23, "interface_energy_J_per_m2": 0.77, "values_are": "means over the cells", "cells_without_a_result": 0, "barrier_standard_error_eV": 0.1, "barrier_standard_error_is": "from the 0.14 eV by which such a contact's cells usually scatter", "chemical_potentials_against_the_elements_eV": {"Ga": -0.45, "As": -0.45, "Ta": -0.19, "Ni": -0.38}, "cells": [{"contact_face": "(001)", "contact_strains_percent": [2.5, 2.5], "area_angstrom2": 80.4, "formula": "As45Ga42Ni24Ta40", "electron_barrier_eV": 0.64, "hole_barrier_eV": 0.58, "interface_energy_J_per_m2": 0.63, "k_mesh": [4, 4, 1], "largest_force_eV_per_angstrom": 0.077, "relaxation_settled": true, "thickest_mixed_layer_angstrom": 0.0, "contact_atoms": 64, "contact_atoms_over_3.6_angstrom_from_the_semiconductors": 40, "structure_from_the_learned_potential": {"lattice_angstrom": [[4.01, 8.019, 0.0], [-8.019, 4.01, 0.0], [3.993, 0.101, 36.272]], "species": ["Ni", "Ni", "Ni", "Ni", "Ta", "Ta", "Ta", "Ta", "Ta", "Ta", "Ta", "Ta", "Ni", "Ni", "Ni", "Ni", "As", "As", "As", "As", "As", "Ga", "Ga", "Ga", "Ga", "Ga", "Ga", "As", "As", "As", "As", "As", "Ga", "Ga", "Ga", "Ga", "Ga", "As", "As", "As", "As", "As", "Ga", "Ga", "Ga", "Ga", "Ga", "As", "As", "As", "As", "As", "Ga", "Ga", "Ga", "Ga", "Ga", "As", "As", "As", "As", "As", "Ga", "Ga", "Ga", "Ga", "Ga", "As", "As", "As", "As", "As", "Ga", "Ga", "Ga", "Ga", "Ga", "As", "As", "As", "As", "As", "Ga", "Ga", "Ga", "Ga", "Ga", "As", "As", "As", "As", "As", "Ga", "Ga", "Ga", "Ga", "Ga", "Ga", "As", "As", "As", "As", "As", "Ni", "Ni", "Ni", "Ni", "Ta", "Ta", "Ta", "Ta", "Ta", "Ta", "Ta", "Ta", "Ni", "Ni", "Ni", "Ni", "Ta", "Ta", "Ta", "Ta", "Ta", "Ta", "Ta", "Ta", "Ni", "Ni", "Ni", "Ni", "Ta", "Ta", "Ta", "Ta", "Ta", "Ta", "Ta", "Ta", "Ni", "Ni", "Ni", "Ni", "Ta", "Ta", "Ta", "Ta", "Ta", "Ta", "Ta", "Ta"], "cartesian_positions_angstrom": [[3.919, 8.029, -14.544], [-0.079, 10.03, -14.521], [1.929, 4.011, -14.512], [-2.096, 6.015, -14.464], [-1.709, 1.754, -13.52], [-6.387, 5.627, -13.444], [2.192, 6.389, -13.443], [-2.441, 10.355, -13.433], [-3.74, 7.768, -13.417], [-0.416, 4.301, -13.407], [-0.406, 7.68, -13.413], [-3.784, 4.326, -13.383], [3.89, 8.038, -12.091], [1.935, 3.99, -12.062], [-0.063, 10.032, -12.038], [-2.069, 6.045, -11.919], [1.478, 8.358, -11.518], [-4.424, 6.143, -11.414], [0.106, 2.366, -11.382], [-4.25, 9.681, -11.374], [0.244, 5.778, -11.337], [-1.867, 8.544, -11.205], [-2.295, 3.541, -11.207], [-5.71, 3.605, -11.166], [-6.145, 6.174, -9.575], [-2.016, 6.046, -9.539], [2.055, 6.021, -9.523], [-6.044, 3.941, -8.651], [2.022, 8.244, -8.619], [-2.029, 3.827, -8.612], [-1.968, 8.244, -8.586], [2.001, 4.063, -8.195], [-4.036, 3.979, -7.191], [3.946, 7.976, -7.16], [0.073, 8.043, -7.149], [-3.894, 8.023, -7.009], [-0.111, 3.99, -6.998], [-4.015, 2.01, -5.695], [-3.986, 5.965, -5.7], [-3.987, 10.041, -5.657], [-0.006, 1.948, -5.675], [-0.034, 6.047, -5.684], [2.005, 6.015, -4.253], [-2.005, 2.005, -4.253], [-2.005, 6.015, -4.253], [-2.005, 10.024, -4.253], [-6.015, 6.015, -4.253], [2.005, 8.019, -2.835], [-2.005, 4.01, -2.835], [-2.005, 8.019, -2.835], [-6.015, 4.01, -2.835], [2.005, 4.01, -2.835], [-4.01, 8.019, -1.418], [4.01, 8.019, -1.418], [0.0, 4.01, -1.418], [0.0, 8.019, -1.418], [-4.01, 4.01, -1.418], [-4.01, 10.024, 0.0], [0.0, 2.005, 0.0], [0.0, 6.015, 0.0], [-4.01, 2.005, 0.0], [-4.01, 6.015, 0.0], [-2.005, 6.015, 1.418], [-2.005, 10.024, 1.418], [-6.015, 6.015, 1.418], [2.005, 6.015, 1.418], [-2.005, 2.005, 1.418], [-2.005, 8.019, 2.835], [-6.015, 4.01, 2.835], [2.005, 4.01, 2.835], [2.005, 8.019, 2.835], [-2.005, 4.01, 2.835], [0.0, 4.01, 4.253], [0.0, 8.019, 4.253], [-4.01, 4.01, 4.253], [-4.01, 8.019, 4.253], [0.0, 0.0, 4.253], [0.051, 6.005, 5.698], [-3.93, 2.016, 5.658], [-4.045, 5.996, 5.676], [-4.078, 10.031, 5.674], [-0.0, 2.009, 5.693], [-1.987, 10.192, 6.906], [-2.003, 5.918, 7.005], [-6.033, 5.955, 7.149], [-1.966, 1.991, 7.182], [2.0, 6.015, 7.253], [-2.021, 8.066, 8.129], [-6.313, 3.96, 8.514], [-1.892, 4.008, 8.605], [1.859, 3.966, 8.657], [2.11, 8.057, 8.716], [-3.915, 8.125, 9.518], [-4.137, 3.964, 9.515], [-0.16, 7.981, 9.561], [-1.573, 3.855, 11.173], [1.568, 3.789, 11.225], [2.262, 8.523, 11.26], [-3.859, 9.876, 11.342], [-0.233, 9.759, 11.39], [-0.425, 6.263, 11.392], [-3.943, 6.49, 11.429], [-6.631, 4.376, 11.506], [-4.142, 4.123, 11.912], [-0.073, 2.12, 12.057], [-2.097, 8.137, 12.064], [1.908, 6.138, 12.118], [-2.42, 2.429, 13.389], [-1.857, 10.482, 13.405], [-2.362, 5.765, 13.419], [0.221, 4.461, 13.46], [0.28, 7.849, 13.46], [-4.472, 8.443, 13.469], [-5.753, 5.882, 13.475], [3.591, 7.772, 13.491], [-4.112, 4.124, 14.464], [-2.097, 8.13, 14.52], [-0.092, 2.118, 14.536], [1.9, 6.124, 14.568], [-3.827, 6.492, 15.763], [2.159, 8.523, 15.773], [-6.477, 4.379, 15.773], [-0.464, 6.387, 15.77], [-0.366, 9.787, 15.744], [1.652, 3.753, 15.787], [-1.733, 3.858, 15.75], [-3.731, 9.876, 15.78], [-0.097, 2.121, 16.947], [-2.096, 8.136, 16.939], [-4.102, 4.123, 16.923], [1.908, 6.133, 16.964], [0.171, 4.494, 18.149], [-1.839, 10.509, 18.133], [-2.468, 2.384, 18.134], [-4.47, 8.395, 18.148], [3.641, 7.768, 18.15], [-2.359, 5.76, 18.135], [-5.74, 5.862, 18.137], [0.272, 7.87, 18.148], [-4.104, 4.122, 19.326], [1.908, 6.13, 19.362], [-0.098, 2.12, 19.341], [-2.097, 8.134, 19.344], [-3.83, 6.506, 20.501], [2.162, 8.507, 20.527], [-6.492, 4.373, 20.497], [-0.453, 6.385, 20.533], [-0.365, 9.772, 20.514], [1.65, 3.765, 20.517], [-1.722, 3.857, 20.52], [-3.747, 9.868, 20.531]]}, "structure_relaxed_in_r2scan": {"lattice_angstrom": [[4.01, 8.019, 0.0], [-8.019, 4.01, 0.0], [4.007, 0.113, 36.266]], "species": ["Ni", "Ni", "Ni", "Ni", "Ta", "Ta", "Ta", "Ta", "Ta", "Ta", "Ta", "Ta", "Ni", "Ni", "Ni", "Ni", "As", "As", "As", "As", "As", "Ga", "Ga", "Ga", "Ga", "Ga", "Ga", "As", "As", "As", "As", "As", "Ga", "Ga", "Ga", "Ga", "Ga", "As", "As", "As", "As", "As", "Ga", "Ga", "Ga", "Ga", "Ga", "As", "As", "As", "As", "As", "Ga", "Ga", "Ga", "Ga", "Ga", "As", "As", "As", "As", "As", "Ga", "Ga", "Ga", "Ga", "Ga", "As", "As", "As", "As", "As", "Ga", "Ga", "Ga", "Ga", "Ga", "As", "As", "As", "As", "As", "Ga", "Ga", "Ga", "Ga", "Ga", "As", "As", "As", "As", "As", "Ga", "Ga", "Ga", "Ga", "Ga", "Ga", "As", "As", "As", "As", "As", "Ni", "Ni", "Ni", "Ni", "Ta", "Ta", "Ta", "Ta", "Ta", "Ta", "Ta", "Ta", "Ni", "Ni", "Ni", "Ni", "Ta", "Ta", "Ta", "Ta", "Ta", "Ta", "Ta", "Ta", "Ni", "Ni", "Ni", "Ni", "Ta", "Ta", "Ta", "Ta", "Ta", "Ta", "Ta", "Ta", "Ni", "Ni", "Ni", "Ni", "Ta", "Ta", "Ta", "Ta", "Ta", "Ta", "Ta", "Ta"], "cartesian_positions_angstrom": [[3.911, 8.017, -14.568], [-0.088, 10.022, -14.536], [1.912, 4.003, -14.544], [-2.111, 6.003, -14.477], [-1.71, 1.734, -13.498], [-6.393, 5.63, -13.437], [2.198, 6.362, -13.437], [-2.452, 10.341, -13.431], [-3.763, 7.756, -13.399], [-0.424, 4.301, -13.393], [-0.428, 7.669, -13.418], [-3.782, 4.332, -13.358], [3.891, 8.026, -12.105], [1.913, 3.976, -12.106], [-0.069, 10.015, -12.053], [-2.074, 6.044, -11.93], [1.448, 8.298, -11.524], [-4.408, 6.147, -11.4], [0.095, 2.328, -11.37], [-4.245, 9.688, -11.369], [0.232, 5.783, -11.336], [-1.858, 8.546, -11.182], [-2.328, 3.499, -11.165], [-5.721, 3.558, -11.157], [-6.133, 6.2, -9.582], [-2.025, 6.067, -9.542], [2.066, 6.08, -9.524], [-6.053, 3.965, -8.651], [2.038, 8.278, -8.553], [-2.031, 3.858, -8.608], [-1.96, 8.254, -8.573], [2.007, 4.096, -8.198], [-4.046, 3.989, -7.194], [3.963, 7.988, -7.132], [0.077, 8.045, -7.129], [-3.891, 8.027, -7.008], [-0.102, 3.996, -7.0], [-4.019, 2.022, -5.687], [-3.989, 5.968, -5.691], [-3.987, 10.043, -5.646], [0.004, 1.959, -5.661], [-0.033, 6.048, -5.672], [2.005, 6.015, -4.253], [-2.005, 2.005, -4.253], [-2.005, 6.015, -4.253], [-2.005, 10.024, -4.253], [-6.015, 6.015, -4.253], [2.005, 8.019, -2.835], [-2.005, 4.01, -2.835], [-2.005, 8.019, -2.835], [-6.015, 4.01, -2.835], [2.005, 4.01, -2.835], [-4.01, 8.019, -1.418], [4.01, 8.019, -1.418], [0.0, 4.01, -1.418], [0.0, 8.019, -1.418], [-4.01, 4.01, -1.418], [-4.01, 10.024, 0.0], [0.0, 2.005, 0.0], [0.0, 6.015, 0.0], [-4.01, 2.005, 0.0], [-4.01, 6.015, 0.0], [-2.005, 6.015, 1.418], [-2.005, 10.024, 1.418], [-6.015, 6.015, 1.418], [2.005, 6.015, 1.418], [-2.005, 2.005, 1.418], [-2.005, 8.019, 2.835], [-6.015, 4.01, 2.835], [2.005, 4.01, 2.835], [2.005, 8.019, 2.835], [-2.005, 4.01, 2.835], [0.0, 4.01, 4.253], [0.0, 8.019, 4.253], [-4.01, 4.01, 4.253], [-4.01, 8.019, 4.253], [0.0, 0.0, 4.253], [0.055, 6.006, 5.693], [-3.914, 2.015, 5.643], [-4.034, 6.0, 5.663], [-4.084, 10.027, 5.658], [-0.002, 2.016, 5.692], [-1.979, 10.202, 6.87], [-1.999, 5.914, 7.011], [-6.016, 5.963, 7.128], [-1.97, 2.0, 7.198], [2.003, 6.017, 7.249], [-2.024, 8.08, 8.1], [-6.335, 3.968, 8.458], [-1.949, 4.02, 8.631], [1.88, 3.97, 8.638], [2.097, 8.055, 8.704], [-3.899, 8.118, 9.524], [-4.198, 3.953, 9.538], [-0.171, 7.992, 9.548], [-1.566, 3.832, 11.181], [1.517, 3.785, 11.172], [2.3, 8.507, 11.237], [-3.868, 9.912, 11.348], [-0.234, 9.768, 11.376], [-0.398, 6.279, 11.383], [-3.948, 6.48, 11.414], [-6.645, 4.34, 11.482], [-4.126, 4.123, 11.944], [-0.072, 2.108, 12.071], [-2.094, 8.141, 12.105], [1.91, 6.13, 12.128], [-2.448, 2.428, 13.384], [-1.834, 10.476, 13.399], [-2.377, 5.767, 13.401], [0.216, 4.463, 13.43], [0.258, 7.85, 13.446], [-4.454, 8.422, 13.454], [-5.744, 5.852, 13.467], [3.594, 7.77, 13.501], [-4.109, 4.121, 14.495], [-2.104, 8.129, 14.554], [-0.096, 2.119, 14.55], [1.894, 6.116, 14.586], [-3.82, 6.479, 15.761], [2.166, 8.511, 15.776], [-6.468, 4.4, 15.778], [-0.469, 6.408, 15.772], [-0.387, 9.786, 15.747], [1.631, 3.754, 15.78], [-1.745, 3.846, 15.752], [-3.738, 9.863, 15.787], [-0.1, 2.122, 16.939], [-2.1, 8.136, 16.944], [-4.102, 4.124, 16.923], [1.907, 6.132, 16.957], [0.174, 4.493, 18.143], [-1.829, 10.51, 18.133], [-2.463, 2.388, 18.137], [-4.481, 8.402, 18.144], [3.635, 7.772, 18.146], [-2.361, 5.763, 18.132], [-5.748, 5.864, 18.139], [0.272, 7.864, 18.144], [-4.099, 4.125, 19.318], [1.908, 6.133, 19.362], [-0.099, 2.122, 19.34], [-2.102, 8.136, 19.332], [-3.822, 6.498, 20.495], [2.178, 8.493, 20.52], [-6.48, 4.392, 20.484], [-0.45, 6.416, 20.522], [-0.375, 9.771, 20.504], [1.627, 3.774, 20.514], [-1.725, 3.856, 20.508], [-3.752, 9.854, 20.514]]}}, {"contact_face": "(101)", "contact_strains_percent": [2.1, -2.8], "area_angstrom2": 96.5, "formula": "As54Ga49Ni32Ta64", "electron_barrier_eV": 0.66, "hole_barrier_eV": 0.56, "interface_energy_J_per_m2": 0.9, "rough_electron_barriers_at_the_semiconductors_upper_and_lower_faces_from_the_field_in_its_middle_eV": [0.82, 0.5], "k_mesh": [4, 2, 1], "largest_force_eV_per_angstrom": 0.095, "relaxation_settled": true, "thickest_mixed_layer_angstrom": 1.0, "contact_atoms": 96, "contact_atoms_over_3.6_angstrom_from_the_semiconductors": 62, "structure_from_the_learned_potential": {"lattice_angstrom": [[8.019, 0.0, 0.0], [0.0, 12.029, 0.0], [-3.506, 3.754, 39.176]], "species": ["Ta", "Ta", "Ta", "Ta", "Ni", "Ni", "Ni", "Ni", "Ta", "Ta", "Ta", "Ta", "Ta", "Ta", "Ta", "Ta", "Ni", "Ni", "Ni", "As", "Ta", "Ta", "Ta", "Ta", "As", "As", "As", "Ni", "As", "As", "Ga", "Ga", "Ga", "Ga", "Ga", "Ga", "As", "As", "As", "As", "As", "As", "Ga", "Ga", "Ga", "Ga", "Ga", "Ga", "As", "As", "As", "As", "As", "As", "Ga", "Ga", "Ga", "Ga", "Ga", "Ga", "As", "As", "As", "As", "As", "As", "Ga", "Ga", "Ga", "Ga", "Ga", "Ga", "As", "As", "As", "As", "As", "As", "Ga", "Ga", "Ga", "Ga", "Ga", "Ga", "As", "As", "As", "As", "As", "As", "Ga", "Ga", "Ga", "Ga", "Ga", "Ga", "As", "As", "As", "As", "As", "As", "Ga", "Ga", "Ga", "Ga", "Ga", "Ga", "As", "As", "As", "As", "As", "As", "Ga", "Ga", "Ga", "Ga", "Ga", "Ga", "Ga", "As", "As", "As", "As", "As", "As", "Ta", "Ta", "Ta", "Ta", "Ni", "Ni", "Ni", "Ni", "Ta", "Ta", "Ta", "Ta", "Ta", "Ta", "Ta", "Ta", "Ni", "Ni", "Ni", "Ni", "Ta", "Ta", "Ta", "Ta", "Ta", "Ta", "Ta", "Ta", "Ni", "Ni", "Ni", "Ni", "Ta", "Ta", "Ta", "Ta", "Ta", "Ta", "Ta", "Ta", "Ni", "Ni", "Ni", "Ni", "Ta", "Ta", "Ta", "Ta", "Ta", "Ta", "Ta", "Ta", "Ni", "Ni", "Ni", "Ni", "Ta", "Ta", "Ta", "Ta", "Ta", "Ta", "Ta", "Ta", "Ni", "Ni", "Ni", "Ni", "Ta", "Ta", "Ta", "Ta"], "cartesian_positions_angstrom": [[5.254, 7.745, -15.157], [1.216, 10.761, -15.159], [1.223, 4.738, -15.129], [5.222, 1.72, -15.073], [2.803, 8.708, -14.768], [6.803, 5.685, -14.788], [6.808, 11.718, -14.754], [2.799, 2.708, -14.762], [0.306, 7.796, -14.58], [0.319, 1.766, -14.522], [4.352, 4.749, -14.531], [4.361, 10.775, -14.522], [2.774, 0.638, -13.354], [2.734, 6.656, -13.208], [6.782, 3.655, -13.188], [6.752, 9.739, -13.16], [0.392, 5.776, -12.95], [0.376, 11.716, -12.867], [4.354, 2.704, -12.8], [4.344, 8.686, -12.697], [1.865, 9.799, -12.637], [1.902, 3.701, -12.587], [6.018, 6.625, -12.547], [5.998, 0.631, -12.504], [0.259, 7.92, -11.875], [4.215, 4.847, -11.819], [0.328, 1.69, -11.735], [4.164, 10.854, -11.715], [3.848, 1.167, -11.033], [7.676, 4.78, -11.019], [1.979, 6.071, -10.386], [5.869, 10.293, -10.159], [2.466, 10.107, -10.0], [6.046, 2.028, -9.982], [5.883, 6.09, -9.843], [1.934, 1.913, -9.651], [2.072, 8.017, -8.666], [2.008, 4.099, -8.598], [6.002, 8.204, -8.616], [6.1, 0.05, -8.46], [5.891, 4.013, -8.484], [1.965, 11.902, -8.376], [0.039, 8.05, -7.212], [4.008, 8.017, -7.142], [7.999, 4.031, -7.144], [4.058, -0.003, -7.067], [3.919, 3.972, -7.045], [7.997, 11.994, -6.968], [4.002, 1.984, -5.647], [4.012, 6.016, -5.689], [4.012, 10.006, -5.679], [8.025, 2.037, -5.677], [8.018, 6.045, -5.73], [8.023, 9.97, -5.65], [6.015, 10.024, -4.253], [6.015, 2.005, -4.253], [6.015, 6.015, -4.253], [2.005, 10.024, -4.253], [2.005, 2.005, -4.253], [2.005, 6.015, -4.253], [6.015, 0.0, -2.835], [6.015, 4.01, -2.835], [6.015, 8.019, -2.835], [2.005, 12.029, -2.835], [2.005, 4.01, -2.835], [2.005, 8.019, -2.835], [0.0, 8.019, -1.418], [0.0, 0.0, -1.418], [0.0, 4.01, -1.418], [4.01, 8.019, -1.418], [4.01, 0.0, -1.418], [4.01, 4.01, -1.418], [0.0, 10.024, 0.0], [0.0, 2.005, 0.0], [0.0, 6.015, 0.0], [4.01, 10.024, 0.0], [4.01, 2.005, 0.0], [4.01, 6.015, 0.0], [2.005, 6.015, 1.418], [2.005, 10.024, 1.418], [2.005, 2.005, 1.418], [6.015, 6.015, 1.418], [6.015, 10.024, 1.418], [6.015, 2.005, 1.418], [2.005, 8.019, 2.835], [2.005, 12.029, 2.835], [2.005, 4.01, 2.835], [6.015, 8.019, 2.835], [6.015, 12.029, 2.835], [6.015, 4.01, 2.835], [4.01, 4.01, 4.253], [4.01, 8.019, 4.253], [4.01, 0.0, 4.253], [8.019, 4.01, 4.253], [8.019, 8.019, 4.253], [8.019, 0.0, 4.253], [3.946, 6.025, 5.693], [4.037, 9.995, 5.665], [4.051, 2.021, 5.67], [7.982, 6.008, 5.687], [8.05, 10.024, 5.7], [8.023, 2.012, 5.645], [2.008, 2.114, 7.022], [5.955, 5.905, 7.083], [2.071, 10.13, 7.105], [6.027, 9.914, 7.104], [6.064, 1.949, 7.112], [1.938, 6.062, 7.162], [5.969, 11.902, 8.474], [2.126, 0.187, 8.458], [1.808, 8.157, 8.552], [6.104, 3.958, 8.551], [2.069, 4.034, 8.577], [5.972, 7.839, 8.586], [0.06, 11.811, 9.684], [3.882, 8.084, 9.79], [4.082, 3.506, 9.954], [0.11, 4.38, 10.043], [4.128, 0.55, 10.088], [0.633, 9.4, 10.617], [7.209, 7.205, 10.702], [3.221, 10.237, 10.938], [6.96, 1.58, 11.054], [2.286, 7.131, 11.906], [6.153, 10.285, 11.912], [2.067, 1.365, 11.924], [5.983, 4.403, 12.021], [4.463, 2.327, 12.368], [0.426, 11.506, 12.505], [0.415, 5.428, 12.546], [4.489, 8.436, 12.579], [2.007, 9.402, 12.761], [2.076, 3.489, 12.851], [6.068, 6.508, 12.881], [6.055, 0.397, 12.892], [7.669, 8.458, 13.227], [3.674, 11.475, 13.23], [7.712, 2.516, 13.292], [3.691, 5.402, 13.33], [2.095, 7.396, 14.581], [2.111, 1.373, 14.585], [6.118, 10.395, 14.586], [6.123, 4.394, 14.653], [3.638, 9.448, 14.769], [3.663, 3.401, 14.788], [7.659, 6.437, 14.796], [7.657, 0.436, 14.789], [1.206, 10.411, 15.088], [5.214, 1.398, 15.108], [1.223, 4.403, 15.143], [5.207, 7.397, 15.169], [3.614, 5.479, 16.379], [7.637, 2.476, 16.38], [3.619, 11.498, 16.351], [7.638, 8.501, 16.357], [5.175, 9.451, 16.743], [1.167, 6.444, 16.748], [5.175, 3.423, 16.764], [1.171, 0.417, 16.737], [2.737, 8.51, 17.084], [6.755, 5.509, 17.123], [2.74, 2.49, 17.095], [6.754, 11.515, 17.087], [5.149, 7.404, 18.298], [1.151, 4.391, 18.296], [5.162, 1.378, 18.297], [1.15, 10.406, 18.288], [6.72, 9.448, 18.644], [2.708, 6.441, 18.651], [6.721, 3.429, 18.654], [2.714, 0.422, 18.639], [4.266, 10.412, 18.99], [0.256, 7.41, 18.995], [4.266, 4.398, 19.003], [0.262, 1.386, 18.994], [6.688, 5.489, 20.212], [2.678, 2.475, 20.209], [6.695, 11.494, 20.208], [2.679, 8.49, 20.209], [0.233, 9.458, 20.557], [4.238, 6.451, 20.564], [0.234, 3.444, 20.558], [4.242, 0.436, 20.551], [5.804, 8.499, 20.912], [1.79, 5.489, 20.915], [5.806, 2.487, 20.912], [1.794, 11.506, 20.903], [0.2, 7.394, 22.12], [4.206, 4.39, 22.124], [0.21, 1.384, 22.112], [4.21, 10.399, 22.107], [1.769, 9.45, 22.458], [5.774, 6.449, 22.467], [1.773, 3.444, 22.469], [5.793, 0.432, 22.445], [7.344, 10.402, 22.842], [3.306, 7.386, 22.838], [7.338, 4.399, 22.817], [3.325, 1.394, 22.826]]}, "structure_relaxed_in_r2scan": {"lattice_angstrom": [[8.019, 0.0, 0.0], [0.0, 12.029, 0.0], [-3.581, 3.669, 39.237]], "species": ["Ta", "Ta", "Ta", "Ta", "Ni", "Ni", "Ni", "Ni", "Ta", "Ta", "Ta", "Ta", "Ta", "Ta", "Ta", "Ta", "Ni", "Ni", "Ni", "As", "Ta", "Ta", "Ta", "Ta", "As", "As", "As", "Ni", "As", "As", "Ga", "Ga", "Ga", "Ga", "Ga", "Ga", "As", "As", "As", "As", "As", "As", "Ga", "Ga", "Ga", "Ga", "Ga", "Ga", "As", "As", "As", "As", "As", "As", "Ga", "Ga", "Ga", "Ga", "Ga", "Ga", "As", "As", "As", "As", "As", "As", "Ga", "Ga", "Ga", "Ga", "Ga", "Ga", "As", "As", "As", "As", "As", "As", "Ga", "Ga", "Ga", "Ga", "Ga", "Ga", "As", "As", "As", "As", "As", "As", "Ga", "Ga", "Ga", "Ga", "Ga", "Ga", "As", "As", "As", "As", "As", "As", "Ga", "Ga", "Ga", "Ga", "Ga", "Ga", "As", "As", "As", "As", "As", "As", "Ga", "Ga", "Ga", "Ga", "Ga", "Ga", "Ga", "As", "As", "As", "As", "As", "As", "Ta", "Ta", "Ta", "Ta", "Ni", "Ni", "Ni", "Ni", "Ta", "Ta", "Ta", "Ta", "Ta", "Ta", "Ta", "Ta", "Ni", "Ni", "Ni", "Ni", "Ta", "Ta", "Ta", "Ta", "Ta", "Ta", "Ta", "Ta", "Ni", "Ni", "Ni", "Ni", "Ta", "Ta", "Ta", "Ta", "Ta", "Ta", "Ta", "Ta", "Ni", "Ni", "Ni", "Ni", "Ta", "Ta", "Ta", "Ta", "Ta", "Ta", "Ta", "Ta", "Ni", "Ni", "Ni", "Ni", "Ta", "Ta", "Ta", "Ta", "Ta", "Ta", "Ta", "Ta", "Ni", "Ni", "Ni", "Ni", "Ta", "Ta", "Ta", "Ta"], "cartesian_positions_angstrom": [[5.26, 7.817, -15.156], [1.202, 10.841, -15.179], [1.212, 4.826, -15.142], [5.207, 1.808, -15.08], [2.78, 8.781, -14.835], [6.788, 5.757, -14.796], [6.783, 11.802, -14.794], [2.782, 2.804, -14.777], [0.306, 7.878, -14.627], [0.328, 1.861, -14.528], [4.362, 4.839, -14.532], [4.343, 10.856, -14.533], [2.741, 0.722, -13.35], [2.74, 6.749, -13.315], [6.79, 3.751, -13.188], [6.719, 9.779, -13.228], [0.431, 5.884, -12.981], [0.341, 11.743, -12.92], [4.361, 2.802, -12.807], [4.324, 8.754, -12.724], [1.848, 9.857, -12.645], [1.895, 3.807, -12.569], [6.04, 6.722, -12.533], [5.967, 0.686, -12.564], [0.241, 8.031, -11.906], [4.201, 4.951, -11.796], [0.316, 1.728, -11.792], [4.18, 10.914, -11.722], [3.866, 1.204, -11.036], [7.71, 4.871, -11.027], [1.939, 5.828, -10.188], [5.796, 10.267, -10.155], [2.473, 10.08, -10.043], [6.054, 1.982, -9.974], [5.853, 6.056, -9.811], [1.893, 1.877, -9.712], [2.08, 7.947, -8.706], [2.013, 3.986, -8.482], [5.996, 8.19, -8.621], [6.108, 0.007, -8.45], [5.905, 3.97, -8.48], [1.95, 11.868, -8.406], [0.039, 8.0, -7.228], [4.007, 7.984, -7.145], [7.979, 3.997, -7.103], [4.042, -0.016, -7.095], [3.965, 3.949, -7.004], [8.009, 11.96, -6.964], [4.005, 1.954, -5.636], [4.016, 6.007, -5.676], [4.004, 9.991, -5.692], [8.024, 2.003, -5.66], [8.015, 6.026, -5.719], [8.026, 9.931, -5.658], [6.015, 10.024, -4.253], [6.015, 2.005, -4.253], [6.015, 6.015, -4.253], [2.005, 10.024, -4.253], [2.005, 2.005, -4.253], [2.005, 6.015, -4.253], [6.015, 0.0, -2.835], [6.015, 4.01, -2.835], [6.015, 8.019, -2.835], [2.005, 12.029, -2.835], [2.005, 4.01, -2.835], [2.005, 8.019, -2.835], [0.0, 8.019, -1.418], [0.0, 0.0, -1.418], [0.0, 4.01, -1.418], [4.01, 8.019, -1.418], [4.01, 0.0, -1.418], [4.01, 4.01, -1.418], [0.0, 10.024, 0.0], [0.0, 2.005, 0.0], [0.0, 6.015, 0.0], [4.01, 10.024, 0.0], [4.01, 2.005, 0.0], [4.01, 6.015, 0.0], [2.005, 6.015, 1.418], [2.005, 10.024, 1.418], [2.005, 2.005, 1.418], [6.015, 6.015, 1.418], [6.015, 10.024, 1.418], [6.015, 2.005, 1.418], [2.005, 8.019, 2.835], [2.005, 12.029, 2.835], [2.005, 4.01, 2.835], [6.015, 8.019, 2.835], [6.015, 12.029, 2.835], [6.015, 4.01, 2.835], [4.01, 4.01, 4.253], [4.01, 8.019, 4.253], [4.01, 0.0, 4.253], [8.019, 4.01, 4.253], [8.019, 8.019, 4.253], [8.019, 0.0, 4.253], [3.95, 6.024, 5.683], [4.032, 9.994, 5.654], [4.046, 2.024, 5.667], [7.981, 6.008, 5.683], [8.052, 10.03, 5.692], [8.023, 2.011, 5.641], [2.003, 2.112, 7.027], [5.95, 5.931, 7.087], [2.073, 10.112, 7.111], [6.02, 9.916, 7.09], [6.063, 1.961, 7.104], [1.943, 6.055, 7.145], [5.968, 11.914, 8.451], [2.149, 0.175, 8.451], [1.794, 8.132, 8.545], [6.042, 3.968, 8.538], [2.032, 4.042, 8.574], [6.026, 7.865, 8.601], [0.077, 11.741, 9.653], [3.888, 8.116, 9.75], [4.028, 3.466, 9.961], [0.025, 4.414, 10.006], [4.163, 0.55, 10.1], [0.666, 9.369, 10.64], [7.207, 7.235, 10.753], [3.219, 10.262, 10.927], [7.04, 1.547, 11.053], [2.344, 7.119, 11.917], [6.171, 10.303, 11.931], [2.1, 1.397, 11.941], [6.068, 4.377, 12.04], [4.539, 2.363, 12.367], [0.497, 11.522, 12.477], [0.495, 5.432, 12.516], [4.543, 8.422, 12.543], [2.057, 9.379, 12.784], [2.154, 3.5, 12.868], [6.119, 6.497, 12.882], [6.109, 0.395, 12.907], [7.723, 8.475, 13.219], [3.743, 11.506, 13.175], [7.768, 2.524, 13.271], [3.755, 5.414, 13.349], [2.15, 7.405, 14.595], [2.162, 1.371, 14.592], [6.162, 10.396, 14.585], [6.183, 4.394, 14.653], [3.704, 9.458, 14.748], [3.713, 3.409, 14.798], [7.716, 6.45, 14.792], [7.719, 0.434, 14.778], [1.247, 10.395, 15.08], [5.256, 1.401, 15.103], [1.254, 4.405, 15.119], [5.233, 7.39, 15.136], [3.649, 5.482, 16.393], [7.68, 2.484, 16.375], [3.655, 11.505, 16.346], [7.658, 8.506, 16.361], [5.195, 9.435, 16.747], [1.188, 6.437, 16.759], [5.192, 3.413, 16.775], [1.19, 0.407, 16.741], [2.77, 8.531, 17.093], [6.791, 5.517, 17.137], [2.757, 2.512, 17.112], [6.773, 11.537, 17.099], [5.142, 7.377, 18.335], [1.143, 4.38, 18.335], [5.134, 1.362, 18.337], [1.132, 10.386, 18.321], [6.708, 9.453, 18.648], [2.697, 6.452, 18.664], [6.713, 3.432, 18.659], [2.697, 0.43, 18.646], [4.248, 10.396, 18.998], [0.245, 7.395, 19.001], [4.255, 4.386, 19.015], [0.246, 1.375, 18.998], [6.657, 5.498, 20.234], [2.634, 2.497, 20.239], [6.649, 11.51, 20.219], [2.644, 8.499, 20.245], [0.193, 9.448, 20.585], [4.2, 6.45, 20.592], [0.185, 3.441, 20.588], [4.192, 0.435, 20.579], [5.777, 8.507, 20.916], [1.751, 5.51, 20.927], [5.753, 2.518, 20.916], [1.749, 11.527, 20.916], [0.131, 7.373, 22.164], [4.121, 4.391, 22.152], [0.11, 1.369, 22.143], [4.12, 10.377, 22.122], [1.698, 9.451, 22.498], [5.707, 6.456, 22.502], [1.692, 3.452, 22.498], [5.709, 0.436, 22.459], [7.262, 10.396, 22.857], [3.232, 7.365, 22.877], [7.25, 4.39, 22.851], [3.226, 1.388, 22.846]]}}], "notes_on_the_results": {"notes": ["in cell 2 the two interfaces together are rich in the semiconductor's anions, as the search could choose among a face's endings and add atoms; a real contact with fewer to draw on could have another barrier", "the chemical potentials given are in the middle of the range that the two crystals allow; the search could add or remove atoms at those, as if from a reservoir, and the interface energy includes what that gained; had the two crystals been their only source, with pure elements left over, the same cells would give about 1.0 J/m², or less if those elements reacted in turn", "the calculated gap is 0.2 to 0.4 eV narrower than the measured one"]}, "run_times": ["structure search with the learned potential PET-MAD, 3 runs (151 to 204 atoms): 671 to 1,052 s each on 16 vCPUs (AMD EPYC).", "r²SCAN relaxation in our DFT code (151 atoms): 238 s on 16 vCPUs (AMD EPYC).", "r²SCAN single point in our DFT code (151 atoms): 961 s on 60 vCPUs (Intel Xeon).", "r²SCAN relaxation in our DFT code (199 atoms): 283 s on 60 vCPUs (AMD EPYC).", "r²SCAN single point in our DFT code (199 atoms): 186 s on 60 vCPUs (AMD EPYC)."]}